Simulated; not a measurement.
{"formula": "Mg30NiCoO32", "space_group": "P4/mmm", "property": "relaxed structure and formation energy", "method": {"name": "r²SCAN+U (U = 2.4 eV on Ni and 2.3 eV on Co)", "program": "dft", "known_error": "On oxides and halides with a U in our tests, it missed measured formation enthalpies by 0.03 eV per atom and volumes by 1% on average. Its competing phases and elements may have used any of our builds. Put on one zero, their energies agreed within 0.13 meV per atom in nine of ten, but about one magnetic run in fifty ended in another state."}, "notes": ["A learned potential took the relaxation's first steps, and DFT finished it. No distortion of lower symmetry was looked for, except any that an order of spins or orbitals brings, so the crystal may be unstable against one.", "The hull is built from a list of measured and predicted phases of these elements, in the same method. Most of those were relaxed by a learned potential and then loosely by DFT, which in a few left the potential's cell as it was.", "The energies of the metals with a U, and of O₂, F₂ and Cl₂, each have a shift that is fitted to measured formation enthalpies.", "A label such as Mg1 counts that element's sites, in the structure's order.", "The formation energy is relative to hcp Mg, Ni's fitted energy, Co's fitted energy and O₂'s fitted energy.", "In our tests on oxides, the gap in r²SCAN with a U missed measured ones by 0.5 eV on average, and was about as often too wide as too narrow.", "r²SCAN+U can choose the wrong magnetic order, or give one to a crystal that really has none."], "caution": "Some of these results are doubtful; see the notes after them.", "structure": {"cell": {"a": 8.411, "c": 8.411}, "sites": [["Mg", "1a", 0, 0, 0], ["Mg", "1c", 0.5, 0.5, 0], ["Mg", "2e", 0, 0.5, 0.5], ["Mg", "2f", 0, 0.5, 0], ["Mg", "4j", 0.25, 0.25, 0], ["Mg", "4k", 0.2495, 0.2495, 0.5], ["Mg", "8s", 0.2495, 0, 0.2506], ["Mg", "8t", 0.25, 0.5, 0.2502], ["Ni", "1b", 0, 0, 0.5], ["Co", "1d", 0.5, 0.5, 0.5], ["O", "2g", 0, 0, 0.2488], ["O", "2h", 0.5, 0.5, 0.2471], ["O", "4i", 0, 0.5, 0.25], ["O", "4l", 0.2498, 0, 0], ["O", "4m", 0.251, 0, 0.5], ["O", "4n", 0.2498, 0.5, 0], ["O", "4o", 0.2469, 0.5, 0.5], ["O", "8r", 0.25, 0.25, 0.2504]], "relaxed_in": "r²SCAN+U (U = 2.4 eV on Ni and 2.3 eV on Co)", "before_relaxation": {"source": "a calculated one from the Materials Project", "space_group": "P4/mmm", "cell": {"a": 8.504, "c": 8.516}, "sites": [["Mg", "1a", 0, 0, 0], ["Mg", "1c", 0.5, 0.5, 0], ["Mg", "2e", 0, 0.5, 0.5], ["Mg", "2f", 0, 0.5, 0], ["Mg", "4j", 0.2501, 0.2501, 0], ["Mg", "4k", 0.2495, 0.2495, 0.5], ["Mg", "8s", 0.2497, 0, 0.2503], ["Mg", "8t", 0.2508, 0.5, 0.25], ["Ni", "1b", 0, 0, 0.5], ["Co", "1d", 0.5, 0.5, 0.5], ["O", "2g", 0, 0, 0.2487], ["O", "2h", 0.5, 0.5, 0.2453], ["O", "4i", 0, 0.5, 0.2502], ["O", "4l", 0.2499, 0, 0], ["O", "4m", 0.2515, 0, 0.5], ["O", "4n", 0.2496, 0.5, 0], ["O", "4o", 0.2484, 0.5, 0.5], ["O", "8r", 0.25, 0.25, 0.2504]]}}, "values": {"formation_energy_eV_per_atom": -2.935, "energy_above_hull_meV_per_atom": 1, "band_gap_eV": 3.63, "density_g_per_cm3": 3.79, "volume_Å3_per_atom": 9.3, "magnetic_order": "ferrimagnetic", "kind_of_order_is_decided_in_this_method": false, "net_moment_μB_per_formula_unit": 1.0, "dimensions_of_bonding": 3, "is_polar": false, "nearest_neighbours_Å": {"Mg–O": 2.08, "Ni–O": 2.11, "Co–O": 2.13}, "neighbours": {"Mg1, Mg2, Mg3, Mg4, Mg5, Mg6, Mg7 and Mg8": "6 O at 2.08 to 2.11 Å [MgO₆ octahedron]", "Ni": "6 O at 2.11 Å [NiO₆ octahedron]", "Co": "6 O at 2.13 Å [CoO₆ octahedron]", "O1 and O5": "5 Mg at 2.09 to 2.10 Å and 1 Ni at 2.11 Å", "O2 and O7": "5 Mg at 2.08 to 2.11 Å and 1 Co at 2.13 Å", "O3, O4, O6 and O8": "6 Mg at 2.10 to 2.11 Å"}, "shortest_distances_of_other_pairs_Å": {"Mg–Mg": 2.97, "Mg–Ni": 2.97, "Mg–Co": 2.97}, "lowest_mixture_of_other_formulas": [{"formula": "MgO", "space_group": "Fm-3m", "share_of_atoms": 0.75, "formation_energy_eV_per_atom": -3.047, "structure_is_from": "the Materials Project"}, {"formula": "Mg6NiCoO8", "space_group": "P4/mmm", "share_of_atoms": 0.25, "formation_energy_eV_per_atom": -2.603, "structure_is_from": "the Materials Project"}], "energy_above_that_mixture_meV_per_atom": 1}, "notes_on_the_results": {"notes": ["Through its 6 O, each Mg shares edges with 10 to 12 Mg, 0 to 1 Ni and 0 to 1 Co, and corners with 2 to 6 Mg (Mg–O–Mg 179 to 180°), 0 to 2 Ni and 0 to 2 Co. Through its 6 O, Ni shares edges with 12 Mg, and corners with 6 Mg. Through its 6 O, Co shares edges with 12 Mg, and corners with 6 Mg.", "The magnetic order is undecided, since the lowest states are too close to rank with confidence.", "Occupations of the d shells' natural orbitals, out of 1 for each spin, with U = 2.3 eV on Co and 2.4 eV on Ni: Ni, majority 1.00 × 5 and minority 1.00 × 3, 0.15 × 2; Co, majority 1.00 × 5 and minority 0.99 × 2, 0.13 × 2, 0.05.", "The electrons with a U may settle in several states, and this is the lowest that a search found in this cell. The orbitals with a U have less symmetry than the starting structure, and the atoms were free to follow.", "Whether the band gap is direct is left open, since the calculated cell is nearly 32 copies of a smaller one, whose bands it folds together."]}, "run_times": {"relaxation_and_ground_state": ["The learned potential PET-OMat, first guess at the structure, which DFT may not use (64 atoms): 10 s on 4 vCPUs (AMD EPYC).", "r²SCAN+U single point (64 atoms, 3×3×3 k-mesh, spin-polarised): 24 s on 16 vCPUs (AMD EPYC).", "r²SCAN+U search for the lowest filling of the orbitals (64 atoms, 4 k-points, spin-polarised, light settings): 4.8 min on 16 vCPUs (AMD EPYC).", "r²SCAN+U search for the lowest filling of the orbitals (64 atoms, 4 k-points, spin-polarised, light settings): 76 s on 4 vCPUs (Intel Xeon).", "r²SCAN+U single point, 11 runs: from 12 s (64 atoms, 12 k-points, spin-polarised, light settings) to 60 s (64 atoms, 16 k-points, spin-polarised) on 16 vCPUs, summing to 4.8 min.", "r²SCAN+U relaxation, 5 runs (spin-polarised): from 76 s (64 atoms, 96 k-points, 2 steps) to 4.2 min (128 atoms, 48 k-points, 2 steps) on 16 vCPUs, summing to 10 min.", "r²SCAN+U single point with band energies, 2 runs (64 atoms, 96 k-points, spin-polarised): 63 s (bands at 21 k-points) and 64 s (bands at 47 k-points) on 16 vCPUs (AMD EPYC).", "Together these used 6.1 vCPU-hours."]}}